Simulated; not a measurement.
{"formula": "Zn2NF", "space_group": "Pna2_1", "property": "electronic permittivity and Born charges", "method": {"name": "HSE06 perturbation theory, with the ions held, on the structure from r²SCAN", "program": "dft", "known_error": "In our tests of HSE06 on 19 crystals without moments, the electronic permittivity was typically 2% from the measured one, and at worst 35% too low."}, "notes": ["The indices and the reflectance, at normal incidence, hold well below the gap and above the vibrations, and the polarisability is by Clausius and Mossotti's relation. A single permittivity is a mean over directions, and the single index and the reflectance follow from the mean electronic permittivity. The principal indices are listed lowest first, and the birefringence is their spread.", "Tensors have x along a and y in the plane of a and b, and a Born tensor is that of the atom at its site's listed position, with a row for each direction of the field. An element's sites are numbered in the structure's order.", "The structure's stability wasn't tested in HSE06.", "The remaining notes are on the crystal's structure and ground state.", "The gap in r²SCAN is typically 20 to 30% too narrow, by our tests."], "caution": "The crystal's structure or ground state is in some doubt; see the notes after the results.", "structure": {"cell": {"a": 5.866, "b": 7.356, "c": 6.004}, "sites": [["Zn", "4a", 0.0285, 0.0037, 0], ["Zn", "4a", 0.0877, 0.6522, 0.2461], ["N", "4a", 0.0846, 0.1242, 0.7369], ["F", "4a", 0.0782, 0.5373, 0.5702]], "relaxed_in": "r²SCAN", "starting_structure": "a guess, made by putting other elements into another crystal's structure, and relaxing or resizing it with learned potentials"}, "values": {"electronic_permittivity": 3.08, "refractive_index": 1.76, "principal_refractive_indices": [1.728, 1.76, 1.777], "birefringence": 0.049, "reflectance_below_the_gap": 0.075, "electronic_polarisability_Å3_per_formula_unit": 6.33, "electronic_permittivity_tensor": [[3.1, 0, 0], [0, 2.99, 0], [0, 0, 3.16]], "born_charges_e": [{"site": "Zn1", "mean": 1.31, "tensor": [[1.19, 0.14, -0.17], [0.13, 0.91, -0.77], [-0.23, -0.81, 1.82]]}, {"site": "Zn2", "mean": 1.86, "tensor": [[2.18, -0.07, 0.12], [-0.26, 2.01, -0.06], [0.19, 0.09, 1.4]]}, {"site": "N", "mean": -1.75, "tensor": [[-1.81, -0.06, -0.19], [0.04, -1.64, -0.02], [-0.03, 0.01, -1.82]]}, {"site": "F", "mean": -1.42, "tensor": [[-1.57, -0.22, 0.4], [-0.15, -1.28, 0.66], [0.33, 0.63, -1.4]]}]}, "ground_state": {"method": "r²SCAN", "program": "dft", "energy_above_hull_meV_per_atom": 8, "magnetic_order": "none"}, "notes_on_the_results": {"notes": ["The remaining notes are on the crystal's structure and ground state.", "The crystal lies 8 meV per atom above another structure of this formula, one from our own calculations in space group Pbam."]}, "run_times": {"this_property": ["HSE06 single point (16 atoms, 3×3×3 k-mesh): 13 s on 16 vCPUs (AMD EPYC).", "HSE06 DFPT permittivity and Born charges with their ground state (16 atoms, 3×3×3 k-mesh, further k-points of its own for the field's response): 2.8 min on 16 vCPUs (Intel Xeon).", "Together these used 49 vCPU-minutes."]}}